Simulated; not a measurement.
{"formula": "HoCoGa", "space_group": "Pnma", "property": "altermagnetism and spin splitting", "method": {"name": "r²SCAN", "program": "Our DFT code and BoltzTraP2 26.3.1", "known_error": "Its classing of a given order agreed with a second analysis for all 137 antiferromagnets in our tests, and r²SCAN overstated the largest splitting by 40% in the one metal that we set against photoemission (Yang et al., arXiv:2405.12575)."}, "notes": ["A mean splitting is over a k-mesh with points where symmetry allows no splitting, which in our tests made it typically 5% too low, and can hide most of a small one.", "The class leaves out the moments of the 4f electrons that are held in the core, and so holds only while those have no order of their own.", "The remaining notes are on the crystal's structure and ground state.", "Ho is calculated as trivalent, with its 4f electrons held in the core, so their moment and levels are left out. Its PAW file is pslibrary's, regenerated with an added f projector that was set by agreement with VASP.", "r²SCAN puts the magnetic metals Cr, Fe and Co too low in energy beside many of their compounds, so one that has been made can seem unstable, most of all where that element is among its competing phases.", "r²SCAN can give a metal moments that are too large, or that the real one lacks, and can choose the wrong order."], "caution": "The crystal's structure or ground state is in some doubt; see the notes after the results.", "values": {"is_altermagnet_without_4f_moments": true, "largest_spin_moment_within_a_sphere_without_4f_moments_μB": 1.4, "wave_type": "d", "mean_splitting_in_the_top_1_eV_of_filled_states_eV": 0.044, "mean_splitting_in_the_bottom_1_eV_of_empty_states_eV": 0.063, "largest_splitting_in_those_filled_states_eV": 0.308, "largest_spin_polarisation_of_a_current_percent": 17, "is_clearly_below_other_sorts_of_order": null, "best_other_order_less_best_altermagnet_meV_per_magnetic_atom": 19}, "structure": {"cell": {"a": 7.143, "b": 4.395, "c": 6.767}, "sites": [["Ho", "4c", 0.0219, 0.25, 0.195], ["Co", "4c", 0.3461, 0.25, 0.9304], ["Ga", "4c", 0.1945, 0.25, 0.6055]], "relaxed_in": "r²SCAN", "starting_structure": "a calculated one from the Materials Project"}, "ground_state": {"method": "r²SCAN", "program": "our DFT code", "energy_above_hull_meV_per_atom": 19, "magnetic_order_without_4f_moments": "antiferromagnetic"}, "notes_on_the_results": {"notes": ["In the calculated order, spins are parallel out to 3.25 Å, and opposed in all of the Co–Co pairs at 4.26 Å and in all at 4.33 Å. The real crystal's pattern can be another.", "It is an altermagnet, of d-wave type. No translation or inversion takes one spin's atoms to the other's, but a twofold screw rotation does. So the two spins' bands are split, with a sign that changes across two surfaces through Γ. Of the orders that were searched, the best that isn't an altermagnet lies 23 meV per Co higher. That compares the best order of each sort on the structure and k-points of the search's rougher runs, and so leaves out what each gains by relaxing. An order that alternates from cell to cell is no altermagnet. For each of the 7 distinct ways to double the cell, the one that is most like this order was also run, with no atom moved from this order's own relaxed structure. The lowest of those, which alternates across the (011) planes, lies 19 meV per Co higher. The energy that is given for the best other order counts the lowest of the doubled cells too.", "The splittings leave out spin–orbit coupling, and are between each band and the same band of the other spin at its k-point. The largest splitting found in the top 1 eV of the filled states is 0.31 eV, between −0.37 and −0.06 eV from the Fermi level, at a point near k = (0.29, 0.3, 0.14). Bands are paired in order of energy, which understates a splitting where they cross. By BoltzTraP2, at 300 K and with one relaxation time for both spins, a current is polarised by up to 17%, one way along [2 0 3] and the other way along [2 0 −3]. Here k is in the reciprocal axes of the conventional cell.", "The remaining notes are on the crystal's structure and ground state.", "Learned potentials relaxed some other structures of this formula and put them higher, and DFT didn't calculate them, so one may still be lower."]}, "run_times": {"this_property": ["BoltzTraP2, band interpolation and Boltzmann transport for one spin (12 atoms, 9 bands, 275 irreducible k-points): 4 s on 16 vCPUs (AMD EPYC).", "Our DFT code, r²SCAN single point, 8 runs (spin-polarised): from 24 s (12 atoms, 192 k-points) to 72 s (24 atoms, 96 k-points) on 16 vCPUs (AMD EPYC), summing to 7.2 min.", "Together these used 1.9 vCPU-hours."]}}